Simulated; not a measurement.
{"formula": "Sr3LaMn2W2O12", "space_group": "P1", "property": "barrier to an ion's migration", "of": {"ion": "Sr", "charge": 2, "mechanism": "vacancy", "path": "the easiest"}, "method": {"name": "r²SCAN+U (U = 1.7 eV on Mn and 3 eV on W) in a supercell, on paths from nudged elastic bands in the learned potential PET-OMat", "program": "The DFT code, with UPET 0.3.1 and ASE 3.30 for the paths", "known_error": ""}, "notes": ["The barrier is the least energy, above the lowest form of one isolated vacancy, at which the hops that were found join into an endless path. The energy to make the vacancy, its binding to other defects, and zero-point motion are left out.", "The supercell has 80 atoms and repeats every 11.3 Å, with the crystal's lattice held. The vacancy is made by removing Sr²⁺, against a uniform background charge, so no polaron goes with it.", "The potential's own figures and the size corrections come from structures that the learned potential PET-OMat relaxed and DFT didn't. The potential was trained on PBE, and has no notion of charge.", "Each energy has its own size correction, for the strain between the defect and its periodic copies, which the potential finds in a cell of 320 atoms. By a sum over point charges, the charge's interaction with its copies makes the barrier too high by about 0.8 eV divided by the static permittivity, which wasn't calculated.", "The limiting hop is that of DFT's path, and needn't be the one that sets the potential's own barrier.", "To the potential this lattice is squeezed, with a mean pressure of 5.7 GPa, which can shift its own values. PET-OMat learned the oxides and fluorides of Mn and W with a Hubbard U. PET-OMat takes no spins as input, and learned mostly from parallel ones.", "An element's sites are numbered in the order in which the structure lists them.", "Fixed settings of the search for hops, unless a run says otherwise: BFGS relaxes the defect's forms to 0.015 eV/Å or for 150 steps, whichever comes first. Each hop is first relaxed halfway along, in up to 5 of the roomiest ways past the atoms in between. Only hops that may bear on a barrier, and a few more, get a band, by one of those ways. Another way gets one only if its middle lies below that band's top, so a lower way can be missed. A band starts with 5 to 9 images between its ends, and has springs of 1 eV/Å² and the improved tangent. FIRE moves it to 0.3 eV/Å or for 25 steps, and then, with its top image climbing and looser limits for the others, to 0.04 eV/Å or for 80 steps. A band that passes a resting place is split there. A top image that hasn't settled is then moved on its own, by BFGS. A hop is given up if its ends relax to other places, if over 0.12 eV/Å is left on its top image, or if an atom jumps over 2.2 Å between images. In a larger cell BFGS relaxes each form and saddle to 0.01 eV/Å or for 110 steps, with a saddle kept from moving along its unstable mode, or along its band if none is found. It counts as lost there if its fastest atom's distance to one of its 4 nearest neighbours changes by over 0.3 Å. Any band still running 120 minutes into the search is stopped, and so is any relaxation at 180 minutes.", "Fixed settings of the denser bands in PET-OMat: up to 12 hops that still have no saddle, and may decide the easiest path or the barrier that was asked for, get such bands from two starts, and keep the lower. Those have 7 to 35 images between their ends, whatever number the run has set, and springs of 5 eV/Å². FIRE moves them whole for up to 250 steps, and only then do their top images climb, by BFGS. They are given up 220 minutes into the search, and in this potential the search's other two limits on time are 180 minutes longer than usual.", "Fixed settings of DFT's correction of a hop: it takes up to 10 quasi-Newton steps, which start from the potential's force constants and move no atom over 0.2 Å. They end once the next is predicted to change the energy by under 0.02 eV, or 0.06 after the last that is allowed, and that change is added. A saddle whose first forces reach 0.15 eV/Å (rms) is also tested by a step off it, if any step is left.", "The values leave out spin–orbit coupling.", "The remaining notes are on the crystal's structure and ground state.", "The gap in r²SCAN+U may be too narrow, but a U on Mo or W can also open a gap in a crystal that is really a metal.", "The magnetic orders were compared without spin–orbit coupling, which is strong on W, and can change which is lowest.", "r²SCAN+U can choose the wrong magnetic order, or give one to a crystal that really has none."], "caution": "Some of these results are doubtful; see the notes after them.", "structure": {"cell": {"a": 5.673, "b": 5.705, "c": 8.063, "alpha": 90.16, "beta": 89.86, "gamma": 90.68}, "sites": [["Sr", "1a", 0, 0, 0], ["Sr", "1a", 0.0194, 0.0764, 0.4974], ["Sr", "1a", 0.5084, 0.5668, 0.4946], ["La", "1a", 0.5083, 0.5009, 0.006], ["Mn", "1a", 0.0082, 0.5382, 0.7461], ["Mn", "1a", 0.5085, 0.0341, 0.2504], ["W", "1a", 0.0109, 0.5376, 0.2497], ["W", "1a", 0.5071, 0.0374, 0.7474], ["O", "1a", 0.0924, 0.5533, 0.0033], ["O", "1a", 0.2006, 0.8121, 0.2829], ["O", "1a", 0.2348, 0.8446, 0.7152], ["O", "1a", 0.2915, 0.3341, 0.2784], ["O", "1a", 0.3196, 0.3123, 0.7162], ["O", "1a", 0.4392, 0.0584, 0.9839], ["O", "1a", 0.5809, 0.0219, 0.5167], ["O", "1a", 0.6951, 0.7625, 0.7918], ["O", "1a", 0.7208, 0.7372, 0.2055], ["O", "1a", 0.7765, 0.2385, 0.7888], ["O", "1a", 0.8055, 0.2738, 0.204], ["O", "1a", 0.9426, 0.5202, 0.4909]], "relaxed_in": "r²SCAN+U (U = 1.7 eV on Mn and 3 eV on W)", "starting_structure": "a calculated one from the Materials Project"}, "values": {"barrier_eV": 2.55, "path_crosses_the_crystal": "along [110]", "hops_calculated_in_DFT": [{"between": "Sr2 and Sr3", "length_Å": 4.08, "direction": "along [110]", "saddle_above_the_lowest_form_eV": 2.53}, {"between": "Sr2 and Sr3", "length_Å": 3.92, "direction": "along [110]", "saddle_above_the_lowest_form_eV": 2.55}, {"between": "Sr2 and Sr1", "length_Å": 4.03, "saddle_above_the_lowest_form_eV": 2.67}, {"between": "Sr2 and Sr1", "length_Å": 4.08, "saddle_above_the_lowest_form_eV": 2.76}, {"between": "Sr2 and Sr3", "length_Å": 4.05, "direction": "along [1 −1 0]", "saddle_above_the_lowest_form_eV": 2.91}, {"between": "Sr2 and Sr3", "length_Å": 4.04, "direction": "along [1 −1 0]", "saddle_above_the_lowest_form_eV": 3.11}], "energy_above_the_lowest_form_eV": {"Sr2": 0.0, "Sr3": 0.17}, "neighbours_of_the_moving_ion": {"at_the_limiting_saddle": "4 O at 2.29 to 2.41 Å and 2 Mn at 2.97 Å", "nearest_other_atom_there": "W at 2.98 Å", "nearest_O_there_had_they_not_moved": "1.74 to 2.33 Å", "nearest_O_when_it_is_on_its_lattice_site": "8 at 2.48 to 2.85 Å"}, "size_correction_in_the_barrier_eV": -0.02, "by_the_learned_potential_alone": {"barrier_eV": 2.79, "energies_along_the_limiting_hop_without_size_correction_eV": [0.01, 0.25, 1.17, 2.29, 2.83, 2.26, 1.2, 0.36, 0.02], "limiting_hop_bows_by_Å": 0.1}}, "ground_state": {"method": "r²SCAN+U", "program": "dft", "energy_above_hull_meV_per_atom": 12, "magnetic_order": "antiferromagnetic"}, "notes_on_the_results": {"notes": ["Those differ slightly, which adds to the error of any difference between the runs, and can by itself fail a check.", "As the potential relaxes it, without DFT, the vacancy is lowest at Sr2. It is as low at Sr3 and 0.23 eV higher at Sr1.", "The supercell's net moment is 0.0 μB with the vacancy at rest, and 2.0 at the saddle. Each was started from one pattern of spins, and other states of the spins or orbitals, which weren't searched, could shift the barrier.", "On the potential's vacancy and saddle, r²SCAN+U found forces of 0.86 eV/Å (rms). Relaxing them in r²SCAN+U moved atoms by up to 0.17 Å. That took 3 steps for the vacancy and 2 steps for the saddle.", "By the potential alone, on structures that it relaxed and with its size corrections, joining hops into one network in the (1 −1 0) plane takes 0.01 eV more than its own easiest path.", "Joining hops into one network in all three directions takes 2.91 eV, by a calculation that rests partly on structures which only the potential relaxed.", "In the supercell the potential has 2.83 eV for the saddle that limits its own easiest path, and on the same structures, with no atom moved, a second potential, MACE-MPA-0, has 2.91 eV.", "The search follows a limited number of forms and hops, and can miss a lower path. Of 18 candidate hops, 6 were followed to a saddle. The search dropped 12 of the 18 beforehand, for lying over about 5 eV halfway or for sliding to another resting place.", "The remaining notes are on the crystal's structure and ground state.", "The lowest calculated mixture of competing phases rests on the fitted energy of W, with which that metal's compounds are usually off by 0.1 eV for each of its atoms, and seldom by over 0.3. Alloys and other metal-rich compounds of W are left out in r²SCAN+U, and one of them might lower the mixture."]}, "run_times": {"this_property": ["The learned potential PET-OMat, relaxations and nudged elastic bands for a vacancy's hops, then single points of the smaller cell in MACE-MPA-0 (79 atoms, at least 6 paths, minima and saddles relaxed again with 319 atoms): 3.3 min on 16 vCPUs (Intel Xeon).", "The learned potential PET-OMat, finite-difference Hessian to precondition DFT's steps, 8 runs (79 atoms): 46 to 57 s each on 4 vCPUs (AMD EPYC), summing to 6.8 min.", "r²SCAN+U single point, 25 runs (79 atoms, 1 k-point, spin-polarised, charged cell): 36 s to 8.2 min each on 4 vCPUs, summing to 73 min.", "r²SCAN+U single point, 10 runs (79 atoms, 1 k-point, spin-polarised, charged cell): 4.0 to 19 min each on 4 vCPUs, summing to 1.8 h.", "Together these used 14 vCPU-hours."]}}